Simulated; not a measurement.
{"formula": "SrLa2As2", "space_group": "P4/mbm", "property": "magnetic ground state among collinear orders", "method": {"name": "r²SCAN+rVV10", "program": "our DFT code", "known_error": "On metals with no moment on V to Ni or in an f shell in our tests, it told rightly whether a magnet has a net moment or is an antiferromagnet in 4 of 7, gave moments to 7 of 18 that have no magnetic order, and made weak magnets' moments several times too large. Its competing phases and elements may have used any of our builds. Put on one zero, their energies agreed within 0.13 meV per atom in nine of ten, but about one magnetic run in fifty ended in another state."}, "notes": ["The moments are spins alone, and a site's is that within a sphere whose radius is about 0.4 of its atom's shortest bond."], "caution": "Some of these results are doubtful; see the notes after them.", "values": {"magnetic_order": "antiferromagnetic", "kind_of_order_is_decided_in_this_method": true, "net_moment_μB_per_formula_unit": 0.0, "site_moments_μB": {"La": [0.08, -0.08]}, "list_of_orders": [{"order": "the ground state's order", "energy_meV_per_magnetic_atom": -5.6}, {"order": "no moments", "energy_meV_per_magnetic_atom": 0}]}, "structure": {"cell": {"a": 8.306, "c": 4.187}, "sites": [["Sr", "2a", 0, 0, 0], ["La", "4h", 0.1508, 0.6508, 0.5], ["As", "4g", 0.3466, 0.8466, 0]], "relaxed_in": "r²SCAN+rVV10", "starting_structure": "a calculated one from the Alexandria database"}, "ground_state": {"method": "r²SCAN+rVV10", "program": "our DFT code", "energy_above_hull_meV_per_atom": 82}, "repeats": [{"of": "relaxation and ground state", "report": ["VASP relaxed SrLa₂As₂ again in r²SCAN+rVV10, from our DFT code's structure and magnetic order, with VASP's own PAW files and energies of the elements. Our DFT code's values are in brackets.", "It has space group P4/mbm, with a = 8.308 Å (8.306 Å), c = 4.187 Å (4.187 Å), and no atom shifted by more than 0.002 Å within the cell.", "Formation energy: −1.385 eV per atom (−1.385).", "Volume: 28.90 Å³ per atom (28.89).", "Gap: 0.00 eV (0.00).", "Largest site moment: 0.08 μB (0.08).", "The repeat started only from the ground state's magnetic order, so it doesn't test which order is lowest."], "run_times": {"this_calculation": ["The learned potential PET-OMat, finite-difference Hessian to precondition DFT's relaxation (10 atoms): 17 s on 4 vCPUs (AMD EPYC).", "VASP, r²SCAN+rVV10 relaxation (10 atoms, 300 k-points, spin-polarised, 3 steps): 29 min on 32 vCPUs (AMD EPYC).", "VASP, r²SCAN+rVV10 single point with band energies (10 atoms, 300 k-points, bands at 113 k-points, spin-polarised): 1.9 h on 16 vCPUs (AMD EPYC).", "Together these used 47 vCPU-hours."]}}], "notes_on_the_results": {"notes": ["By their coarse meshes of k-points, the list's energies can be several meV off.", "Spins are opposed in all of the La–La pairs at 3.54 Å and in none at 4.19 Å. The spins form alternating (100) layers, 1.6 to 2.5 Å apart. Only some starts reach its moments, and DFT often gives such a metal moments that the real one lacks, so this one's may not be real.", "This is the lowest state found from eight collinear starts. The list's distances and energies, per La, are from rougher runs with fewer k-points, on the structure relaxed from parallel spins. With the two compared states relaxed and with the full k-points, this state lies 6.1 meV per La below the state without moments.", "In its magnetic order, a distortion strains the crystal by up to 0.5%, which is averaged out in the structure that is given."]}}